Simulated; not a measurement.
{"formula": "Hf5MnRh4", "space_group": "P4/mmm", "property": "orbital make-up of the electronic states", "method": {"name": "r²SCAN, with Löwdin's projections of the states", "program": "our DFT code", "known_error": "In our tests on 61 crystals, our DFT code and VASP agreed within 0.05 eV on a centre and 1 point on a share nine times in ten, but another choice of orbitals often changes a share by 10 to 60% of itself, and typically moves a centre by 0.1 eV, or by 0.3 for an early metal's d and 0.7 for a metal's p."}, "notes": ["Our DFT code projects the states on free atoms' orbitals, made orthogonal by Löwdin's method, and our own script averages over energy, so counts and shares are approximate.", "A shell's centre is the mean energy of the middle 80% of its filled states, over all its element's atoms, and its marks are the means around their 10% and 90% points. Its count includes its share of the bonds, so a formally empty shell has one too.", "Energies are from the Fermi level, and states are counted down to −12 eV, or −17 for Hf 5d. A shell may have gaps between its marks, so its centre is a mean and needn't be a level. Weight in a distant band can pull a mark far out, and the centre too.", "Densities of states are of both spins, and are converged to about 5%, except beside narrow peaks and in dips. Those at the Fermi level are averaged over about 0.1 eV, so beside a steep edge they take in its tail.", "The rest of the states lies in shells that aren't named, such as most elements' outer s, or in no orbital, as between the atoms. Most metals' empty p shells aren't projected on, so their neighbours' counts and shares take in part of that weight.", "These states are calculated without spin–orbit coupling, which would split Hf 5d."], "values": {"filled_shells": {"Hf 5d": {"electrons_per_atom": 2.9, "centre_eV": -3.09, "lower_mark_eV": -5.1, "upper_mark_eV": -0.8}, "Mn 3d": {"electrons_per_atom": 6.0, "centre_eV": -1.46, "lower_mark_eV": -2.8, "upper_mark_eV": -0.8}, "Rh 4d": {"electrons_per_atom": 8.3, "centre_eV": -3.5, "lower_mark_eV": -4.9, "upper_mark_eV": -1.8}}, "states_at_the_fermi_level_per_eV_per_atom": 0.59, "mean_states_per_eV_per_atom_in_ranges_from_the_fermi_level": {"−1.5 to 0 eV": 0.66, "−0.3 to 0 eV": 0.55, "0 to 0.3 eV": 0.75, "0 to 1.5 eV": 1.02}, "shares_at_the_fermi_level_percent": {"Hf 5d": 46, "Rh 4d": 34, "Mn 3d": 4, "the rest": 15}, "states_at_the_fermi_level_per_eV_per_atom_of_its_element": {"Hf 5d": 0.54, "Mn 3d": 0.26, "Rh 4d": 0.5}}, "structure": {"cell": {"a": 3.271, "c": 15.781}, "sites": [["Hf", "1a", 0, 0, 0], ["Hf", "2g", 0, 0, 0.2015], ["Hf", "2g", 0, 0, 0.4048], ["Mn", "1d", 0.5, 0.5, 0.5], ["Rh", "2h", 0.5, 0.5, 0.1002], ["Rh", "2h", 0.5, 0.5, 0.2987]], "relaxed_in": "r²SCAN", "starting_structure": "a calculated one from the Alexandria database"}, "ground_state": {"method": "r²SCAN", "program": "our DFT code", "energy_above_hull_meV_per_atom": 49, "magnetic_order": "none"}, "notes_on_the_results": {"notes": ["Within 1.5 eV of the Fermi level the density of states, per eV and atom and averaged over about 0.1 eV, is highest (1.36) at +1.45 eV. Within 1.5 eV of the Fermi level it is lowest (0.43) at −0.50 eV."]}, "run_times": {"this_property": ["Our DFT code, r²SCAN single point with density of states (10 atoms, 363 k-points, 2,000-point k-mesh for the density of states): 24 s on 16 vCPUs (Intel Xeon)."]}}